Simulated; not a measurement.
{"formula": "Ba3Lu2O6", "space_group": "I4/mmm", "property": "core-level binding energy in X-ray photoemission", "of": {"line": "O 1s"}, "method": {"name": "HSE06 without the valence electrons' spin–orbit coupling, with a core electron taken out of one atom in a supercell of 44 atoms, and the valence electrons relaxed (ΔSCF)", "program": "dft", "known_error": "In our tests without moments, this calculation in HSE06 missed 25 measured lines of B to Ti by 0.45 eV on average, mostly on the low side."}, "notes": ["The hole leaves the supercell charged. The DFT code adds 0.56 eV for its periodic images, with the electrons' permittivity of 3.8 to 4.1 that it gives in r²SCAN.", "Counted from the valence band's top, an energy tells as much of that top as of the atom's charge, and a spectrum that is counted from the Fermi level would lie higher.", "The sites of O are numbered as the structure lists them, and a value without a site is the mean over its atoms.", "The energies are the calculation's own, with no measured line to set their scale. In the supercell, the DFT code's search for a lower state of the electrons was off. Satellites, vibrations and surfaces are left out.", "The remaining notes are on the crystal's structure and ground state.", "The gap in r²SCAN is typically 20 to 30% too narrow, by our tests."], "values": {"binding_energy_from_the_valence_band_top_eV": 526.11, "binding_energy_from_the_valence_band_top_by_site_eV": {"O1": 526.18, "O2": 526.07}, "counted_from": "the valence band's top"}, "structure": {"cell": {"a": 4.296, "c": 21.443}, "sites": [["Ba", "2a", 0, 0, 0], ["Ba", "4e", 0, 0, 0.1825], ["Lu", "4e", 0, 0, 0.3982], ["O", "4e", 0, 0, 0.3021], ["O", "8g", 0, 0.5, 0.0838]], "relaxed_in": "r²SCAN", "starting_structure": "a calculated one, made by putting other elements into a structure from the Materials Project or the Crystallography Open Database and relaxing it with the learned potential PET-OMat"}, "ground_state": {"method": "r²SCAN", "program": "dft", "energy_above_hull_meV_per_atom": 16, "magnetic_order": "none"}, "notes_on_the_results": {"notes": ["The same calculation in plain r²SCAN gives a mean of 527.68 eV. Part of that difference is the core's own, and alike in all of the element's crystals."]}, "run_times": {"this_property": ["HSE06 single point (11 atoms, 36 k-points): 16 s on 16 vCPUs (AMD EPYC).", "r²SCAN DFPT permittivity and Born charges with their ground state (11 atoms, 100 k-points, further k-points of its own for the field's response): 13 s on 16 vCPUs (AMD EPYC).", "pydefect, image-charge correction: 2 s on 4 vCPUs (Intel Xeon).", "HSE06 ΔSCF core-level binding energy from a ground state and a spin-polarised core-hole run, 2 runs (44 atoms, 9 k-points): 24 to 41 min each on 16 vCPUs (AMD EPYC).", "r²SCAN single point (11 atoms, 36 k-points): 9 s on 4 vCPUs (AMD EPYC).", "r²SCAN ΔSCF core-level binding energy from a ground state and a spin-polarised core-hole run, 2 runs (44 atoms, 9 k-points): 42 to 68 s each on 16 vCPUs (AMD EPYC).", "Together these used 18 vCPU-hours."]}}